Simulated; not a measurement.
{"formula": "Li3NbO4", "space_group": "P2/c", "property": "point defect", "of": {"defect": "O vacancy", "site": ["O", "4g", 0.257, 0.136, 0.0172]}, "method": {"name": "HSE06 supercell at one k-point, with the atoms held where r²SCAN left them after a search in PBEsol, and corrected for its size", "program": "VASP 6.6.1, with our DFT code for the band gap and the permittivities, and pydefect 0.10.1 for the correction", "known_error": "Seven anion vacancies' levels were 0.5 eV from measured ones on average."}, "notes": ["Charges from +2 to −2 were calculated, in a supercell of 96 atoms whose images lie 9.8 Å apart. There, at one mean-value k-point, away from Γ, VASP relaxed twelve defect structures with PBEsol, and then, with r²SCAN, the best at each charge that the defect held. A relaxation stops, often at its first step in the second functional, once it is predicted to gain under 4 meV more in the first or 8 meV in the second, and that gain is counted. One that runs out of steps may have up to 50 meV left. The size correction (after Kumagai and Oba) uses a static permittivity of 15 to 29 by axis. Of two sites it is on the one that is lowest at a charge of +2, by 0.09 eV in PBEsol. Its other charges were started only there, and on another site its levels may differ.", "In such a compound of Nb, HSE06's gap may be too wide as well as too narrow, and the levels' depths err with it.", "The remaining notes are on the crystal's structure and ground state.", "In a wide-gap oxide of Ti, V, Nb, Ta, Mo or W, the gap in r²SCAN is typically 0 to 15% below the measured edge of absorption, by our tests."], "caution": "Some of these results are doubtful; see the notes after them.", "structure": {"cell": {"a": 5.11, "b": 6.009, "c": 5.109, "beta": 108.78}, "sites": [["Li", "2e", 0, 0.0884, 0.25], ["Li", "2e", 0, 0.6283, 0.25], ["Li", "2f", 0.5, 0.8713, 0.25], ["Nb", "2f", 0.5, 0.3416, 0.25], ["O", "4g", 0.257, 0.136, 0.0172], ["O", "4g", 0.2749, 0.3901, 0.4976]], "relaxed_in": "r²SCAN", "starting_structure": "a calculated one from the Open Quantum Materials Database"}, "values": {"host_band_gap_eV": 5.48, "stable_charges": null, "transition_levels": [{"charges": "+2/+1", "above_valence_band_eV": 3.85, "below_conduction_band_eV": 1.63}, {"charges": "+1/-1", "above_valence_band_eV": null, "below_conduction_band_eV": null}]}, "ground_state": {"method": "r²SCAN", "program": "our DFT code", "energy_above_hull_meV_per_atom": 6, "magnetic_order": "none"}, "notes_on_the_results": {"notes": ["VASP then ran HSE06 on five of the defect's structures and on the perfect cell, with the atoms held. Those are the states that were stable in r²SCAN or might become so, and the hybrid hasn't tested any other charge. The valence-band top is the perfect cell's highest level, moved by r²SCAN's step from its k-point to the true top, and the gap of 5.5 eV is HSE06's by our DFT code.", "The study in r²SCAN has these doubts. At a charge of −1, but for the move of the conduction-band bottom to HSE06's, electrons are bound hardly more deeply than in the perfect crystal, if at all, and may lie on the host. So that charge isn't counted. The closed shell at a charge of 0 came out unstable beside a stable open one, from whose structure it wasn't started. So a lower form or spin of it may have been missed, and its energy and levels aren't settled. Whether a charge more negative than 0 is stable isn't known, since that turns on an energy that this method can't give. The hybrid ran only on its structures, so a level beside a charge of 0 and −1 isn't settled here either.", "A charge of −2 isn't counted, since its last carriers may belong to the host, and stay near the defect only in so small a cell. But it may be a real state of the defect.", "As the Fermi level rises through the gap, the defect's charge seems to go from +2 to +1, then −1, then −2. (+2/+1) lies 3.85 eV above the valence-band top and 1.63 eV below the conduction-band bottom. (+1/−1) isn't settled, and came out 4.27 eV above the valence-band top and 1.21 eV below the conduction-band bottom. It takes more than one electron at once (negative U), and there the charge 0 lies 0.17 eV higher. (−1/−2) isn't settled, and came out 5.24 eV above the valence-band top and 0.24 eV below the conduction-band bottom.", "Counting from the valence-band top, the study from r²SCAN's energies, in the same gap, has (+2/+1) at 3.82 eV; (+1/−1) at 4.30 eV. Not all of that study's levels are settled.", "At a charge of +2, its nearest Nb (at first 1.88 Å away) moves about 0.45 Å outwards, and its 5 nearest Li (at first 2.06 to 2.13 Å away) move by 0.2 to 0.4 Å outwards. At a charge of +1, with one unpaired electron and 70% of the atoms' spin on one Nb, its nearest Nb (at first 1.88 Å away) moves about 0.25 Å outwards, and its 5 nearest Li (at first 2.06 to 2.13 Å away) move by 0.1 to 0.3 Å outwards. At a charge of −1, with one unpaired electron and 61% of the atoms' spin on one Nb, its nearest Nb (at first 1.88 Å away) moves about 0.25 Å outwards, and its 5 nearest Li (at first 2.06 to 2.13 Å away) move by 0.1 to 0.3 Å outwards. At a charge of −2, its nearest Nb (at first 1.88 Å away) moves about 0.25 Å outwards, and its 5 nearest Li (at first 2.06 to 2.13 Å away) move by up to 0.2 Å outwards.", "At a charge of +1, HSE06 leaves a force of 1.0 eV/Å, net of any in the perfect cell, on an atom, so that state might gain up to some tenths of an eV by relaxing.", "That near the conduction-band bottom, and at so high a charge, (−1/−2) may not lie in the gap at all, given the error of the correction for the cell's size.", "The remaining notes are on the crystal's structure and ground state.", "The crystal lies 6 meV per atom above another structure of this formula, a measured one (COD 2009724) in space group I-43m."]}, "run_times": {"this_property": ["Our DFT code, r²SCAN single point (16 atoms, 60 k-points): 5 s on 4 vCPUs (Intel Xeon).", "Our DFT code, HSE06 single point with band energies (16 atoms, 45 k-points, bands at 6 k-points): 29 s on 16 vCPUs (AMD EPYC).", "Our DFT code, r²SCAN single point with band energies (16 atoms, 144 k-points, bands at 4 k-points): 9 s on 4 vCPUs (Intel Xeon).", "Our DFT code, r²SCAN DFPT Γ-point phonons, permittivity and Born charges with their ground state (16 atoms, 60 k-points, further k-points of its own for the field's response): 24 s on 16 vCPUs (AMD EPYC).", "pydefect, finite-size charge corrections, 18 runs: 1 to 5 s each on 4 vCPUs, summing to 43 s.", "Its runs, timed or not, include those on the perfect crystal, and the semilocal search for the defect's structures."]}}